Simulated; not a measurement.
{"formula": "Fe3O4", "space_group": "Fd-3m", "property": "relaxed structure and ground state", "method": {"name": "HSEsol", "program": "dft", "in_general": "The crystal is relaxed with density functional theory in a plane-wave PAW code, using HSEsol, a hybrid of PBEsol with a quarter of exact exchange at short range, with spin. DFT starts from a learned potential's guess (PET-MAD or PET-OMat) where that lies near the starting structure, and from the starting structure too where the guess goes far. A few collinear magnetic orders are tried wherever a moment survives, and the relaxation keeps the starting symmetry unless such an order lowers it. All this is at 0 K, for perfectly ordered crystals, without zero-point energy, spin–orbit coupling, a Hubbard U or long-range dispersion forces. Here r²SCAN relaxes each crystal first and searches its magnetic orders. HSEsol then relaxes it again on a coarser k-mesh, and its energy is corrected to the usual mesh by the change that r²SCAN shows between the two. In HSE06, where we tested it, that leaves an error of about 2 meV per atom in an insulator, and up to 20 in a metal. Where both functionals give a crystal no moments and a gap of over 0.15 eV, and r²SCAN shows that the coarser mesh displaces its structure, that is corrected in the same way.", "caveats": ["HSEsol keeps HSE06's screening length, which HSE06's authors chose partly by its agreement with 13 solids' measured band gaps, and this crystal may have been among them."]}, "caution": "Some of these results are doubtful; see the notes after them.", "structure": {"origin_choice": 2, "cell": {"a": 8.337}, "sites": [["Fe", "8a", 0.125, 0.125, 0.125], ["Fe", "16d", 0.5, 0.5, 0.5], ["O", "32e", 0.2545, 0.2545, 0.2545]], "relaxed_in": "HSEsol", "starting_structure": "a measured one from the Crystallography Open Database", "before_relaxation": {"space_group": "Fd-3m", "origin_choice": 2, "cell": {"a": 8.395}, "sites": [["Fe", "8a", 0.125, 0.125, 0.125], ["Fe", "16d", 0.5, 0.5, 0.5], ["O", "32e", 0.2546, 0.2546, 0.2546]]}}, "values": {"volume_Å3_per_atom": 10.35, "density_g_per_cm3": 5.31, "formation_energy_eV_per_atom": -1.753, "band_gap_eV": 0.61, "least_direct_gap_eV": 0.78, "magnetic_order": "ferrimagnetic", "net_spin_moment_μB_per_formula_unit": 4.0, "largest_atomic_spin_moment_μB": 3.95}, "measured": ["Measured at 293 K: a = 8.395 Å (Gatta et al., Physics and Chemistry of Minerals, 2007; COD 9010939). The relaxed volume is 2.1% smaller. In the measured cell, the relaxed fractional coordinates put every atom within 0.01 Å of its measured place."], "notes_on_the_results": {"notes": ["Relaxed Fe₃O₄: space group Fd-3m, 14 atoms in the primitive cell, 10.35 Å³ per atom, 5.31 g/cm³", "Neighbours: Fe1 has 4 O at 1.87 Å [FeO₄ tetrahedron]. Fe2 has 6 O at 2.05 Å [FeO₆ octahedron]. O has 4 Fe (1 at 1.87 and 3 at 2.05 Å). The shortest Fe–Fe distance is 2.95 Å.", "Formation energy: −1.753 eV per atom, from ferromagnetic bcc Fe (space group Im-3m) and O₂ molecules.", "Magnetism: ferrimagnetic, with a net moment of 4.00 μB per formula unit (μ₀M = 0.644 T). Spins are parallel out to 2.95 Å, and opposed in all of the Fe1–Fe2 pairs at 3.46 Å and in none of the Fe1–Fe1 pairs at 3.61 Å. The moments within atomic spheres, whose radii are about 0.4 of each atom's shortest bond and so grow with it, are Fe1 −3.72; Fe2 3.95 and 3.43; O 0.09 and 0.03 μB. r²SCAN searched the magnetic orders from 11 collinear starts. HSEsol ran two states with opposed spins, and at least the lowest was then relaxed in it, as were parallel spins. In HSEsol it lies 201 meV per Fe below them, give or take 47 on these k-meshes. Only one of the two has a gap, so they may differ in the state of their orbitals and not just in the coupling of their spins. So that difference isn't given as the energy between orders. In r²SCAN itself, the best order with opposed spins lies 241 meV per Fe below parallel spins.", "The d or f electrons can settle in several states. Started from orbitals that a U had ordered, they end 31 meV per atom lower than from the usual start, before HSEsol moves any atom, and that state is given. The U itself isn't in the result.", "This state strains the crystal by up to 0.7% and shifts atoms by up to 0.06 Å, which is averaged out in the structure above. Before that averaging, half of Fe2 has 6 O (2 at 2.01 and 4 at 2.02 Å) and half has 6 O (4 at 2.06 and 2 at 2.11 Å).", "HSEsol began from r²SCAN's result, and ran on a coarser k-mesh. r²SCAN makes this crystal a metal, unlike HSEsol, so it can't correct the energy for that mesh, which may leave it off by a few meV per atom.", "r²SCAN had relaxed the crystal to 10.41 Å³ per atom.", "Band gap (HSEsol): 0.61 eV, indirect, from a point near k = (1, 0.02, 0.02) to Γ. Both edges belong to the minority spin. The least direct gap within one spin is 0.78 eV, at a point near k = (0.98, 0, 0). Here k is in the reciprocal axes of the conventional cell. On this structure r²SCAN has no gap."]}, "run_times": {"this_calculation": ["r²SCAN single point, 17 runs: from 4 s (14 atoms, 5×5×5 k-mesh, light settings) to 58 s (14 atoms, 9×9×9 k-mesh, spin-polarised) on 4 vCPUs, summing to 8.7 min.", "r²SCAN single point, 4 runs (spin-polarised): from 21 s (14 atoms, 576 k-points) to 53 s (28 atoms, 64 k-points, light settings) on 16 vCPUs, summing to 2.4 min.", "r²SCAN relaxation, 2 runs (14 atoms, 7×7×7 k-mesh, spin-polarised, 5 steps): 21 to 41 s each on 16 vCPUs.", "r²SCAN+U single point, 16 runs (14 atoms): from 15 s (4×4×4 k-mesh, spin-polarised) to 4.3 min (5×5×5 k-mesh, spin-polarised, light settings) on 4 vCPUs, summing to 15 min.", "r²SCAN+U single point, 4 runs (spin-polarised): from 17 s (14 atoms, 7×7×7 k-mesh) to 53 s (28 atoms, 64 k-points, light settings) on 16 vCPUs, summing to 1.9 min.", "r²SCAN+U search for the lowest filling of the orbitals, 2 runs (14 atoms, 16 k-points, spin-polarised, light settings): 25 s to 3.9 min each on 4 vCPUs.", "HSEsol single point, 6 runs (14 atoms, 5×5×5 k-mesh, spin-polarised): 47 s to 57 min each on 16 vCPUs, summing to 81 min.", "PBEsol+U single point, 8 runs (14 atoms, 16 k-points, spin-polarised): 2 to 68 s each on 4 vCPUs, summing to 3.1 min.", "PBEsol+U search for the lowest filling of the orbitals, 4 runs (14 atoms, 16 k-points, spin-polarised, light settings): 42 s to 3.0 min each on 4 vCPUs, summing to 7.2 min.", "PBEsol+U single point, with its SCF unconverged (14 atoms, 16 k-points, spin-polarised): 14 s on 4 vCPUs (AMD EPYC).", "HSEsol relaxation, 3 runs (14 atoms, 5×5×5 k-mesh, spin-polarised): from 14 min (5 steps) to 26 min (6 steps) on 16 vCPUs, summing to 56 min.", "r²SCAN single point with band energies, 2 runs (14 atoms, 576 k-points, spin-polarised): 25 s (bands at 4 k-points) and 40 s (bands at 244 k-points) on 16 vCPUs (AMD EPYC).", "HSEsol single point with band energies, 15 runs (14 atoms, 5×5×5 k-mesh, spin-polarised): from 3.4 min (bands at 7 k-points) to 32 min (bands at 15 k-points) on 16 vCPUs, summing to 4.4 h.", "Together these used 112 vCPU-hours."]}}